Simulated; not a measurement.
{"fragment": "CoCp", "formula": "CoC5H5", "covered_by": "Co(Cp)*, 3 in the cell, or 2.0 a nm²", "abbreviations": {"Cp": "cyclopentadienyl, C5H5"}, "face": "CoSi₂(111)", "about": "Part of a network of reactions for the thermal atomic layer deposition of CoSi2 on itself. The slab was cut from the crystal at rev-vdW-DF2's lattice (a = 5.349 Å), and is 10.7 Å thick, with its lowest 50% of atoms held and Si outermost. In rev-vdW-DF2 it had the lowest surface energy of 18 endings of 9 low-index faces that aren't polar, each in its smallest cell, at chemical potentials midway between those of the film's equilibria with its two neighbouring solids. In rev-vdW-DF2's tests of this slab with Cl, CO and an adatom, a finer k-mesh than the energies' moved an energy of adsorption by up to 0.02 eV (1.6%), a wider cell (where the site was the same) by 0.01 eV (1.2%), and more held layers by 0.09 eV (7.5%), where the percentages are of those energies' mean size.", "method": "Plane-wave PAW DFT in our DFT code. rev-vdW-DF2 made the structures and vibrations, from starts that learned potentials proposed, and r²SCAN+rVV10, optB88-vdW and RPBE are single points on those structures. optB88-vdW is close kin to rev-vdW-DF2, so their agreement shows little. RPBE has no dispersion, so it binds large fragments too weakly, to the slab and to each other. A star marks what is adsorbed. Energies are electronic, with no zero-point energy unless they say so. PET-MAD ran with D3 dispersion. The slab is Co48Si96, with its lowest 72 atoms held, in a cell of 1.49 nm² by 27.5 Å, with a dipole correction. Its k-mesh is 2×2 shifted for structures and 3×3 shifted for energies, which are extrapolated from a Gaussian smearing of 0.2 eV. Each energy had a search for lower electronic states. rev-vdW-DF2's also tested for a magnet, and the other methods have spin only where it found one. In a bond or a structure the slab's atoms are marked (s) and the layer's (l), and z is from the slab's highest atom under the layer alone. Atoms count as bonded within 1.22 times the sum of their covalent radii plus 0.1 Å, and hollows of different stacking aren't told apart. Wavenumbers are with the slab held still, so by the reduced mass the stretch of a bond to one of its atoms is too low, by up to about half where that atom is much the lighter. The layer is held still too, so the stretch of a heavy atom's bond to one of its light atoms can be several times too low. The layer's copies are spectators, and whatever the equation names is added to them. Every structure has that same count, which stay whole on the slab but are arranged anew, and its energy is taken against the layer alone, as its own search arranged it, which needn't be the lowest way. What is added can squeeze the spectators into the rest of a small cell, which can cost more than on a wide face at this coverage. Only a metal atom that is added, bare or in a complex, may bond to spectators, and not if one of its ligands is their like. Any other bond to one counts as another species, and so as another step. Whether such a layer would form, or last at a process's temperature, isn't tested here.", "the_layer_alone_in_rev-vdW-DF2": {"copies_by_their_bonds": {"Co to 3 Co and 4 Si": 3}}, "known_errors": ["Against 9 binding energies of H, O and small molecules on Ru, Rh and Ir, derived from measurements, the mean absolute error was 0.33 eV (29% of the mean size) in rev-vdW-DF2, 0.49 (43%) in r²SCAN+rVV10, 0.33 (29%) in optB88-vdW and 0.29 (25%) in RPBE. In rev-vdW-DF2, all of them were too strong. RPBE's error is mostly that of NH₃ and two alkanes, which it binds too weakly or not at all. In rev-vdW-DF2, 7 differences between them of over 0.2 eV (0.61 on average) were 25% off, and 100% had the right sign. So rev-vdW-DF2 missed our pass mark (0.2 eV and 25%, with differences under 50% off and 85% right in sign). Trends between faces are barely tested. No measured case had a halogen, a precursor or a large ligand, or was on Mo or a compound.", "In all 26 whole reactions that were checked against tabulated enthalpies (of metal halides, carbonyls and RuO₄), all four methods put the way from the gaseous precursor to the film too far uphill, by a mean 1.6 to 1.9 eV a molecule (47% to 57% of the mean size). Their spread doesn't show this error, and how it's shared among the steps is unknown.", "That check is of clean faces. Among spectators only two values were checked, water's binding among O on Ru and CO's barrier to burning among O on Rh (with 0.44 of a layer, against the measured 0.5), and the mean absolute error was 0.18 eV (20% of the mean size) in rev-vdW-DF2, 0.33 (37%) in r²SCAN+rVV10, 0.18 (21%) in optB88-vdW and 0.27 (30%) in RPBE. These are too few for a pass.", "A lower arrangement may exist. A fragment that is no step's reactant has seldom had such a start.", "Of 161 random states and tops on covered faces, a search twice as long from another seed found one lower by over 0.1 eV for 29 (18%), by 1.12 eV at most, and only a higher one for 25. It found one for 1 of the 2 that had none.", "In 14 random cases with no spin in the narrower cells, VASP's r²SCAN+rVV10 gave the saddles' heights over their two ends within 0.008 eV of this program's on average (1.0% of their mean size), and 0.04 eV at worst."], "search": "The learned potential PET-MAD relaxed 56 starts, and then 32 changes to the lowest. Some were set aside, as it broke up (2 starts). Another learned potential relaxed the lowest again. DFT relaxed 2 of the proposed structures.", "reaction": "Co(solid) + 5 CH4(g) → Co(Cp)* + 7.5 H2(g)", "its_energy_eV": {"covered": {"rev-vdW-DF2": 4.56, "r²SCAN+rVV10": 5.33, "optB88-vdW": 4.55, "RPBE": 6.11, "range": "1.56 eV, 30% of their mean size (0.78 eV without RPBE)", "signs": "agree"}, "clean": {"rev-vdW-DF2": 4.06, "r²SCAN+rVV10": 4.7, "optB88-vdW": 4.16, "RPBE": 5.32}}, "rise_from_the_clean_face_eV": {"rev-vdW-DF2": 0.5, "r²SCAN+rVV10": 0.63, "optB88-vdW": 0.39, "RPBE": 0.79, "range": "0.40 eV, 69% of their mean size (0.24 eV without RPBE)", "signs": "agree"}, "in_rev-vdW-DF2": {"bonded": "Co to 3 Co and 4 Si", "bonded_on_the_clean_face": "Co to 3 Co and 4 Si", "bonds_to_the_slab_Å": {"Co1–Si(s)": [2.5, 2.52, 2.52, 2.63], "Co1–Co(s)": [2.73, 2.73, 2.74]}, "own_bonds_Å": {"Co1–C2": 2.09, "Co1–C4": 2.09, "C2–C4": 1.43, "Co1–C6": 2.09, "C4–C6": 1.43, "Co1–C8": 2.09, "C6–C8": 1.43, "Co1–C10": 2.09, "C2–C10": 1.43, "C8–C10": 1.43}, "bader_charge_e": 0.03, "bader_charges_e": {"Co1": 0.26, "C2": -0.1, "C4": -0.1, "C6": -0.1, "C8": -0.09, "C10": -0.1}, "work_function_eV": {"the_layer_alone": 3.47, "with_it": 3.42}, "wavenumbers_cm-1": "52 73 77 140 154 156 321 331 358 555 556 777 793 796 807 809 858 862 987 994 1041 1043 1106 1241 1337 1338 1400 1402 3126 3127 3137 3142 3149", "to_the_nearest_spectators_Å": ["H7–H(l) 2.33", "H11–H(l) 2.34", "H3–H(l) 2.67"], "structure_Å": "Co1 0.00 0.00 1.11; C2 0.07 -1.25 2.79; H3 0.16 -2.34 2.76; C4 -1.14 -0.50 2.79; H5 -2.15 -0.91 2.77; C6 -0.81 0.89 2.83; H7 -1.52 1.71 2.86; C8 0.62 1.00 2.84; H9 1.19 1.92 2.85; C10 1.16 -0.33 2.82; H11 2.22 -0.59 2.85; Si(s) 0.01 0.02 -1.51; Co(s) 1.07 -1.81 -0.62; Co(s) 1.07 1.85 -0.60; Co(s) -2.11 0.02 -0.62; Si(s) -1.11 -1.93 -0.03; Si(s) -1.11 1.96 -0.01; Si(s) 2.25 0.02 -0.01; H(l) -1.73 4.03 2.83; H(l) 4.33 0.42 2.83; H(l) -2.12 -3.72 2.84"}, "notes": ["Some of the clean face's values are from a cell of another width."], "run_times": ["a search for a fragment's layers with the learned potential PET-MAD (232 atoms): 5,628 s on 16 vCPUs (AMD EPYC).", "anneals by molecular dynamics, and relaxations with a learned potential, and not DFT (177 atoms): 134 s on one shared H100.", "relaxations with a learned potential, and not DFT, 2 runs (177 to 188 atoms): 1 to 2 s each on one shared H100.", "rev-vdW-DF2 relaxation of a slab in our DFT code, 6 runs (177 to 188 atoms): 290 to 677 s each on 16 vCPUs (AMD EPYC).", "rev-vdW-DF2 single point on a slab in our DFT code, with a search for lower electronic states, 4 runs (177 to 188 atoms): 52 to 1,958 s each on 16 vCPUs (AMD EPYC, Intel Xeon).", "a search for a fragment's poses with the learned potential PET-MAD (155 atoms): 1,678 s on 16 vCPUs (Intel Xeon).", "a search for a fragment's poses among spectators with the learned potential PET-MAD (188 atoms): 1,042 s on 16 vCPUs (AMD EPYC).", "r²SCAN+rVV10 single point on a slab in our DFT code, with a search for lower electronic states, 2 runs (177 to 188 atoms): 608 to 832 s each on 16 vCPUs (Intel Xeon).", "optB88-vdW single point on a slab in our DFT code, with a search for lower electronic states, 2 runs (177 to 188 atoms): 166 to 295 s each on 16 vCPUs (AMD EPYC, Intel Xeon).", "RPBE single point on a slab in our DFT code, with a search for lower electronic states, 2 runs (177 to 188 atoms): 72 to 110 s each on 16 vCPUs (AMD EPYC).", "rev-vdW-DF2 force constants of an adsorbate by finite differences in our DFT code, 2 runs (188 atoms): 1,178 to 2,026 s each on 16 vCPUs (AMD EPYC, Intel Xeon)."]}